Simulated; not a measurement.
{"formula": "CsNaPtCl6", "space_group": "P312", "property": "refractive index and optical absorption", "method": {"name": "r²SCAN+rVV10 by independent particles, moved to HSE06's gap, without excitons, local fields, phonons or spin–orbit coupling", "program": "dft", "known_error": "In our tests on 54 crystals with direct gaps over 1.2 eV, it missed the refractive index measured below the gap by 3% on average, while Abbe numbers were about a quarter too high, and absorption near the edge was often only half the measured."}, "notes": ["If p, d or f levels of Pt form a band edge, spin–orbit coupling mixes them, which can brighten a weak or forbidden transition, though not one that parity forbids.", "If this gap lies between the filled and the empty d levels of Pt, excitations within that shell can absorb light far below it.", "The onsets share the error of HSE06's gap. We have no test on such crystals, and in our tests on nine compounds of Pd, Pt or Ir without moments, none an oxide, fluoride or chloride, HSE06 missed the measured gap by 0.3 eV on average, either way.", "Coordinates of k are in the reciprocal axes of the conventional cell.", "The remaining notes are on the crystal's structure and ground state.", "In our tests on compounds of Rh, Ir, Pd, Pt or Au with oxygen or a halogen, the gap in r²SCAN+rVV10 was typically 30 to 50% narrower than HSE06's, which may itself be too wide.", "With spin–orbit coupling a gap in r²SCAN+rVV10 is usually too narrow, so it needn't be nearer the real one than the gap without."], "caution": "Some of these results are doubtful; see the notes after them.", "structure": {"cell": {"a": 6.681, "c": 7.488}, "sites": [["Cs", "1a", 0, 0, 0], ["Na", "1d", "1/3", "2/3", 0.5], ["Pt", "1f", "2/3", "1/3", 0.5], ["Cl", "6l", 0.3862, 0.0467, 0.6815]], "relaxed_in": "r²SCAN+rVV10", "starting_structure": "a calculated one from the Alexandria database"}, "values": {"refractive_index_at_long_wavelengths": 1.76, "electronic_permittivity": 3.11, "refractive_index_at_589_nm": 1.82, "birefringence_at_long_wavelengths": 0.005, "birefringence_at_589_nm": 0.004, "abbe_number": 18, "onset_of_direct_absorption_at_1_per_μm_eV": 3.68, "onset_above_band_gap_eV": 0.03, "onset_of_direct_absorption_at_10_per_μm_eV": 4.45, "direct_absorption_at_589_nm_per_μm": 0, "efficiency_of_an_ideal_solar_cell_0.5_μm_thick_by_direct_absorption_percent": 0.6}, "ground_state": {"method": "r²SCAN+rVV10", "program": "dft", "energy_above_hull_meV_per_atom": 89, "magnetic_order": "none"}, "notes_on_the_results": {"notes": ["Every transition is moved up by 1.11 eV, which makes the least direct gap 3.67 eV, as in HSE06. That is also its band gap, to within 0.02 eV.", "The transition across r²SCAN+rVV10's least direct gap, at a point near k = (0.67, −0.33, 0.08), is weak: its Kane energy 2|p|²/m is 0.03 eV, as a mean over polarisations (0.00 across c and 0.10 along c). The first transition at that point whose mean Kane energy is 1 eV or more lies 2.44 eV higher.", "The polarisations' onsets lie close together: their spread, from where one reaches 1 per μm to where all do, is 0.03 eV.", "Up to 11 eV, the mean ε₂, smoothed by 0.1 eV, has peaks of 0.78 at 3.9 eV, 5.0 at 4.7 eV and 12 at 6.4 eV.", "Spin–orbit coupling, which is left out, narrows the least direct gap by 0.15 eV, and may move the onsets by as much."]}, "run_times": {"this_property": ["HSE06 single point with band energies (9 atoms, 48 k-points, bands at 4 k-points): 40 s on 16 vCPUs (Intel Xeon).", "r²SCAN+rVV10 single point with independent-particle optics (9 atoms, 81 k-points, 95 bands, k·p interpolation between the k-points): 56 s on 4 vCPUs (Intel Xeon).", "r²SCAN+rVV10 single point with independent-particle optics (9 atoms, 81 k-points, 1 k-point for the optics, 27 empty bands): 47 s on 4 vCPUs (Intel Xeon).", "Together these used 18 vCPU-minutes."]}}